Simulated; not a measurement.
{"formula": "PbTe", "space_group": "Fm-3m", "property": "sound speeds, the Debye temperature, and rough estimates of the thermal conductivity", "method": {"name": "Christoffel's equation for sound, starting from the crystal as relaxed in PBE", "program": "dft", "run_in": "PBE", "by_quantity": ["Debye temperature, longitudinal speed of sound, transverse speed of sound: PBE, from the elastic constants"], "in_general": "The elastic constants, from strained cells in the ground state's own method, give the speeds and the Debye temperature. Cahill's model gives the conductivity of a glass, and Slack's formula a rough one for the crystal, with no scattering calculated and the anharmonicity guessed from Poisson's ratio. In our test on 51 measured crystals, with r²SCAN's elastic constants, Slack's was typically off by a factor of 2.6, either way. The ground state's own program gives the stresses. Our own scripts fit the elastic constants to them, and apply the published formulas."}, "structure": {"cell": {"a": 6.569}, "sites": [["Pb", "4a", 0, 0, 0], ["Te", "4b", 0.5, 0.5, 0.5]], "relaxed_in": "PBE", "starting_structure": "a measured one from the Crystallography Open Database"}, "values": {"longitudinal_sound_speed_of_a_polycrystal_in_km/s": 3.0, "shear_sound_speed_of_a_polycrystal_in_km/s": 1.75, "Debye_mean_of_the_sound_speeds_in_km/s": 1.86, "highest_sound_speed_in_any_direction_in_km/s": 3.65, "lowest_sound_speed_in_any_direction_in_km/s": 1.34, "acoustic_impedance_of_a_polycrystal_in_MRayl": 23.5, "Debye_temperature_from_the_elastic_constants_in_K": 169, "least_lattice_thermal_conductivity_at_300_K_by_Cahill's_model_in_W/(m_K)": 0.33, "lattice_thermal_conductivity_at_300_K_by_Slack's_formula_in_W/(m_K)": 8.3}, "notes_on_the_results": {"notes": ["Sound, from the elastic constants by the DFT code's PBE: in a polycrystal 3.00 km/s lengthwise and 1.75 in shear, from a bulk modulus of 38.6 GPa, a shear modulus of 24.0 GPa and a density of 7.84 g/cm³. Its acoustic impedance is 23.5 MRayl.", "The three waves' speeds in km/s are 3.65, 1.34 and 1.34 along a. Over all directions they range from 1.34 to 3.65.", "Debye temperature: 169 K, from a mean speed of 1.86 km/s, which is over the single crystal's directions and weights the slowest waves most.", "Cahill's model gives 0.33 W/(m K) at 300 K for the conductivity that its lattice would have as a glass, which is roughly the least that it could have.", "Slack's formula gives 8.3 W/(m K) at 300 K, for 2 atoms in the primitive cell and a Grüneisen parameter of 1.46, which is only guessed from Poisson's ratio, 0.24. No scattering of phonons was calculated."]}, "run_times": {"this_calculation": ["PBE relaxation in a fixed cell for the elastic constants, 2 runs (2 atoms, 9×9×9 k-mesh, 1 step): 3 s each on 4 vCPUs (Intel Xeon)."]}}